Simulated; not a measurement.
{"formula": "La2Hf2O7", "space_group": "Fd-3m", "property": "point defect", "of": {"defect": "interstitial Hf"}, "method": {"name": "r²SCAN supercell at one k-point, searched from several starting structures in PBEsol, relaxed in VASP, given its energies by single points in our DFT code, corrected for its size, and set against HSE06's band edges", "program": "VASP 6.6.1 for the supercells' structures, with our DFT code for their energies, our DFT code for the band edges and the permittivity, and pydefect 0.10.1 for the correction", "known_error": "This sort of defect wasn't checked systematically, but donors' levels deeper than 0.1 eV were 0.4 eV from measured ones on average, and anion vacancies' 0.6 eV; formation energies were 0.5 eV off for Schottky and Frenkel pairs, nearly all in halides, and a like calculation of neutral oxygen vacancies was 0.8 eV off. All those tests but the oxygen vacancies' had VASP's energies for the supercells, and not our DFT code's. The cells weren't relaxed again in our DFT code, which would usually change the energies only slightly. A capture's relaxation and emission peak are more sensitive to that."}, "notes": ["The remaining notes are on the crystal's structure and ground state.", "The gap in r²SCAN is typically 20 to 30% too narrow, by our tests."], "caution": "Some of these results are doubtful; see the notes after them.", "values": {"host_band_gap_eV": 5.98, "stable_charges": [4, 3, 2, -2], "further_charges_may_be_stable": true, "transition_levels": [{"charges": "+4/+3", "above_valence_band_eV": 3.99, "below_conduction_band_eV": 1.99}, {"charges": "+3/+2", "above_valence_band_eV": 4.02, "below_conduction_band_eV": 1.96}, {"charges": "+2/-2", "above_valence_band_eV": 4.62, "below_conduction_band_eV": 1.36}], "formation_energy_with_fermi_level_at_valence_band_top_eV": {"+4": -12.28, "+3": -8.28, "+2": -4.26, "+1": 0.55, "0": 4.99, "-1": 9.78, "-2": 14.23}, "formation_energy_with_fermi_level_in_mid_gap_eV": -0.31, "growth_for_these_energies": {"favours_the_defect": "most", "chemical_potentials_from_elements_at_0_K_eV": {"Hf": 0.0}, "in_equilibrium_with": ["elemental Hf"]}, "opposite_growth": {"chemical_potentials_from_elements_at_0_K_eV": {"Hf": -9.76}, "in_equilibrium_with": ["O₂ gas at 1000 K and 1 bar", "solid La₂O₃ from the Materials Project"], "adds_to_formation_energy_eV": 9.76}, "unpaired_electrons": {"+4": 0, "+3": 1, "+2": 2, "-2": 0}, "capture_of_a_carrier": {"charge_before": 3, "captures": "hole", "zero_phonon_line_eV": 3.99, "relaxation_energy_eV": 0.8, "mean_phonon_energy_meV": 63, "huang_rhys_factor": null, "classical_barrier_to_nonradiative_capture_eV": null, "emission_peak_if_radiative_eV": 3.19, "emission_width_at_300_K_eV": 0.58}}, "structure": {"origin_choice": 2, "cell": {"a": 10.773}, "sites": [["La", "16c", 0, 0, 0], ["Hf", "16d", 0.5, 0.5, 0.5], ["O", "8a", 0.125, 0.125, 0.125], ["O", "48f", 0.42, 0.125, 0.125]], "relaxed_in": "r²SCAN", "starting_structure": "a calculated one from the Materials Project"}, "ground_state": {"method": "r²SCAN", "program": "our DFT code", "energy_above_hull_meV_per_atom": 0, "magnetic_order": "none"}, "notes_on_the_results": {"notes": ["Charges from +4 to −4 were calculated, in a supercell of 88 atoms whose images lie 10.8 Å apart. There, at one mean-value k-point, away from Γ, VASP relaxed 21 defect structures with PBEsol, and then, with r²SCAN, the best at each charge that the defect held. A relaxation stops, often at its first step in the second functional, once it is predicted to gain under 4 meV more in the first or 8 meV in the second, and that gain is counted. One that runs out of steps may have up to 50 meV left. The size correction (after Kumagai and Oba) uses a static permittivity of 27.", "Aligned by the mean electrostatic potential, HSE06's valence-band top lies 0.73 eV below r²SCAN's, and its conduction-band bottom 0.39 eV above r²SCAN's, whose gap is 4.86 eV with the supercell's settings. These values leave out spin–orbit coupling, which narrows the ground state's gap by 0.06 eV. Unless it is said below, a deep level stays put while those edges move, so its depth changes by that edge's shift.", "The formation energies and levels are from single points in our DFT code with r²SCAN, at the same k-point, on the structures that VASP relaxed: the perfect cell's and the defect's at charges of +4, +3, +2, +1, 0, −1, −2, −3 and −4. The elements' energies are our DFT code's too, as the chemical potentials are. The structures, the spins, the orbitals that decide which states count and the relaxation that follows a capture are VASP's. So are r²SCAN's own gap and band edges above, and the energy by which the perfect crystal traps a carrier, which therefore compares only roughly with the energies here.", "The level (+2/−2) takes more than one electron at once (negative U), and there the charge +1 lies 0.18 eV higher, 0 lies 0.00 eV higher and −1 lies 0.17 eV higher.", "At a charge of +4, it has 7 O at 2.02 to 2.40 Å. At a charge of +3, with one unpaired electron and 73% of the atoms' spin on one Hf and one La, it has 7 O at 2.07 to 2.45 Å. At a charge of +2, with two unpaired electrons and 50% of the atoms' spin on one Hf, it has 7 O at 2.12 to 2.44 Å. At a charge of −2, it has 6 O at 2.05 to 2.14 Å. At a charge of −4, it has 6 O at 2.10 Å.", "At a charge of +3 the defect can capture a hole from the valence-band top, which frees 3.99 eV. The atoms then move, by 2.1 amu^½ Å in mass-weighted distance, and give 0.80 eV to phonons, so the emission peaks at 3.19 eV. Of that relaxation, 0.37 eV is the correction for the cell's size, mostly for the ions' polarisation beyond it. The motion and its forces are only those within the cell. By the forces that set off that motion, the phonons' mean energy is 63 meV. That makes the band 0.53 eV wide at half its height in the cold, and 0.58 eV at 300 K. The classical barrier to capture and the Huang–Rhys factor are too sensitive to the small forces that were left on the initial structure to be given. Any error in HSE06's gap passes into these energies. Stiff modes rule the phonons' mean energy, so a Huang–Rhys factor made from it would be a lower bound. The hole is taken from its band's edge, though by this method it first traps itself in this crystal, by 0.57 eV, which would lower the zero-phonon line by as much. In our tests in GaN, this method's emission peaks were 0.15 to 0.9 eV too low.", "Where Hf has a partly filled d or f shell, its levels are less sure, since r²SCAN misplaces such a shell. Much of the conduction-band bottom lies on La, whose 4f levels r²SCAN misplaces, so the defect's levels are less sure than usual.", "At a charge of −4, but for the move of the conduction-band bottom to HSE06's, electrons are bound hardly more deeply than in the perfect crystal, if at all, and may lie on the host. So that charge isn't counted. Whether a charge more negative than −2 is stable isn't known, since that turns on an energy that this method can't give.", "These numbers aren't settled, and are only for information. With the Fermi level at the valence-band top, the formation energy came out at 19.29 eV at a charge of −3 and 24.05 eV at −4. Counted from the valence-band top, the runs put the level (−2/−4) at 4.91 eV.", "O₂ is taken as no richer than at 1000 K and 1 bar, and all else is at 0 K. With the Fermi level less than 3.07 eV above the valence-band top its energy is below zero, so it would form until it had pushed the Fermi level back.", "The charge +3 is stable by only 0.01 eV, which is within this method's error, so it may not be stable at all. Each charge's spin was chosen in PBEsol, at a k-point that splits degenerate levels, so a higher one may be the true one. Only its likeliest places were calculated, so a lower one may have been missed. Only the nearest neighbours are listed, so longer bonds may be left out. HSE06 often makes so wide a gap too narrow, by a few tenths of an eV or, in the widest, by over 2 eV, so levels may lie further from one edge or both than is given, and one just inside the true gap may be missed. The edges' error also passes into the formation energies of charged states, and of those with a shallow or localised carrier.", "The remaining notes are on the crystal's structure and ground state.", "Learned potentials relaxed some other structures of this formula and put them higher, and DFT didn't calculate them, so one may still be lower."]}, "run_times": {"this_property": ["Our DFT code, HSE06 single point with band energies (22 atoms, 16 k-points, bands at 1 k-point): 55 s on 16 vCPUs (AMD EPYC).", "Our DFT code, r²SCAN single point with band energies (22 atoms, 4×4×4 k-mesh, bands at 4 k-points): 9 s on 4 vCPUs (AMD EPYC).", "Our DFT code, r²SCAN DFPT Γ-point phonons, permittivity and Born charges with their ground state (22 atoms, 3×3×3 k-mesh, further k-points of its own for the field's response): 45 s on 16 vCPUs (AMD EPYC).", "pydefect, finite-size charge corrections, 29 runs: 2 to 4 s each on 4 vCPUs, summing to 71 s.", "Our DFT code, r²SCAN single point, 10 runs (1 k-point): from 61 s (88 atoms) to 8.2 min (89 atoms, spin-polarised, charged cell) on 4 vCPUs (Intel Xeon), summing to 37 min.", "Its runs, timed or not, include those on the perfect crystal, and any on an element, but not those behind its hull of competing phases."]}}